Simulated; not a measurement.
{"formula": "Sc6Au5Ga", "space_group": "Cmmm", "property": "Mössbauer parameters", "of": {"nucleus": "197Au"}, "method": {"name": "r²SCAN", "program": "dft", "known_error": "Those of linear gold(I) were 11 to 38% too small, and those of square-planar gold(III) up to 1.9 mm/s off, most of all where the measured one is near zero."}, "notes": ["Spin–orbit coupling is left out, which can move the gradients at and beside Au. In our tests it moved some heavy elements' by next to nothing, and Bi's in Bi₂Se₃ by over half.", "Where the asymmetry is near 1, the signs and Vzz's axis say little.", "The line was fitted to shifts from −1.47 to +2.45 mm/s, so one outside that range may be further off."], "caution": "Some of these results are doubtful; see the notes after them.", "structure": {"cell": {"a": 4.75, "b": 14.376, "c": 6.792}, "sites": [["Sc", "4k", 0, 0, 0.2431], ["Sc", "8n", 0, 0.3327, 0.2529], ["Au", "2b", 0.5, 0, 0], ["Au", "4i", 0, 0.1725, 0], ["Au", "4j", 0, 0.1527, 0.5], ["Ga", "2c", 0.5, 0, 0.5]], "relaxed_in": "r²SCAN", "starting_structure": "a calculated one from the Alexandria database"}, "values": {"sites": {"Au1": {"isomer_shift_mm_per_s": null, "quadrupole_splitting_mm_per_s": -0.59, "Vzz_1e21_V_per_m2": -5.04, "asymmetry": 0.84, "Vzz_axis": "along c"}, "Au2": {"isomer_shift_mm_per_s": null, "quadrupole_splitting_mm_per_s": 0.23, "Vzz_1e21_V_per_m2": 2.12, "asymmetry": 0.15, "Vzz_axis": "along c"}, "Au3": {"isomer_shift_mm_per_s": null, "quadrupole_splitting_mm_per_s": -0.44, "Vzz_1e21_V_per_m2": -4.16, "asymmetry": 0.04, "Vzz_axis": "along a"}}}, "ground_state": {"method": "r²SCAN", "program": "dft", "energy_above_hull_meV_per_atom": 4, "magnetic_order": "none"}, "notes_on_the_results": {"notes": ["The parameters are for atoms at rest. Velocities are for the γ ray of 77.3 keV. The splitting has the sign of eQVzz, for the ground level's tabulated quadrupole moment Q of +547 mb (Stone, IAEA, INDC(NDS)-0833, 2021). A site's number counts its element's sites in the structure's order.", "At Au1 the isomer shift comes out as +5.73 mm/s.", "At Au1, a coarser mesh of k-points changes the quadrupole splitting by 0.05 mm/s.", "At Au2 the isomer shift comes out as +5.56 mm/s.", "At Au2, a coarser mesh of k-points changes the quadrupole splitting by 0.03 mm/s.", "At Au3 the isomer shift comes out as +5.78 mm/s.", "At Au3, a coarser mesh of k-points changes the quadrupole splitting by 0.05 mm/s.", "By Löwdin's projections in the DFT code, Au1's d orbitals hold 9.60 electrons, and dxy + dx²−y² − (dxz + dyz)/2 − dz² is 0.00, with z along the axis of Vzz; Au2's d orbitals hold 9.59 electrons, and dxy + dx²−y² − (dxz + dyz)/2 − dz² is 0.00, with z along the axis of Vzz; Au3's d orbitals hold 9.58 electrons, and dxy + dx²−y² − (dxz + dyz)/2 − dz² is +0.01, with z along the axis of Vzz. These counts move charge from anions to cations, so they compare only between sites with like neighbours, and to about 0.03 electron. A positive imbalance makes Vzz more positive, but uneven p orbitals, which aren't counted, often outweigh it.", "The isomer shift is against a source in Pt, from the density at the nucleus by a straight line that is fitted to the measured shifts of 12 sites. It misses those by nearly a fifth of their range, so the shift isn't given as a value."]}, "run_times": {"this_property": ["r²SCAN single point with electric field gradients (12 atoms, 900 k-points): 86 s on 4 vCPUs (Intel Xeon).", "r²SCAN single point with electric field gradients on a coarser k-mesh as a check (12 atoms, 384 k-points): 64 s on 4 vCPUs (Intel Xeon).", "r²SCAN single point (12 atoms, 384 k-points): 19 s on 16 vCPUs (AMD EPYC).", "Together these used 15 vCPU-minutes."]}}